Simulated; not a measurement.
{"fragment": "SiHCl2", "formula": "SiHCl2", "covered_by": "(EtCp)*, 3 in the cell, or 1.9 a nm²", "abbreviations": {"EtCp": "ethylcyclopentadienyl, C7H9"}, "face": "CoSi(100)", "about": "Part of a network of reactions for the thermal atomic layer deposition of CoSi on itself. The slab was cut from the crystal at rev-vdW-DF2's lattice (a = 4.419 Å), and is 7.5 Å thick, with its lowest 50% of atoms held and Co and Si outermost. In rev-vdW-DF2 it had the lowest surface energy, by only 1 to 3%, of 29 endings of 6 low-index faces that aren't polar, each in its smallest cell, at chemical potentials midway between those of the film's equilibria with its two neighbouring solids. In rev-vdW-DF2's tests of this slab with Cl, CO and an adatom, a finer k-mesh than the energies' moved an energy of adsorption by up to 0.008 eV (0.5%), a wider cell (where the site was the same) by 0.005 eV (0.3%), and more held layers by 0.01 eV (0.7%), where the percentages are of those energies' mean size. The clean slab has no moment in rev-vdW-DF2, but r²SCAN+rVV10 has a magnetic state that is 20 meV an atom lower, which isn't used.", "method": "Plane-wave PAW DFT in our DFT code. rev-vdW-DF2 made the structures and vibrations, from starts that learned potentials proposed, and r²SCAN+rVV10, optB88-vdW and RPBE are single points on those structures. optB88-vdW is close kin to rev-vdW-DF2, so their agreement shows little. RPBE has no dispersion, so it binds large fragments too weakly, to the slab and to each other. A star marks what is adsorbed. Energies are electronic, with no zero-point energy unless they say so. PET-MAD ran with D3 dispersion. The slab is Co64Si64, with its lowest 64 atoms held, in a cell of 1.56 nm² by 25 Å, with a dipole correction. Its k-mesh is 2×2 shifted for structures and 2×2 shifted for energies, which are extrapolated from a Gaussian smearing of 0.2 eV. Each energy had a search for lower electronic states. rev-vdW-DF2's also tested for a magnet, and the other methods have spin only where it found one. In a bond or a structure the slab's atoms are marked (s) and the layer's (l), and z is from the slab's highest atom under the layer alone. Atoms count as bonded within 1.22 times the sum of their covalent radii plus 0.1 Å, and hollows of different stacking aren't told apart. Wavenumbers are with the slab held still, so by the reduced mass the stretch of a bond to one of its atoms is too low, by up to about half where that atom is much the lighter. The layer is held still too, so the stretch of a heavy atom's bond to one of its light atoms can be several times too low. The layer's copies are spectators, and whatever the equation names is added to them. Every structure has that same count, which stay whole on the slab but are arranged anew, and its energy is taken against the layer alone, as its own search arranged it, which needn't be the lowest way. What is added can squeeze the spectators into the rest of a small cell, which can cost more than on a wide face at this coverage. Only a metal atom that is added, bare or in a complex, may bond to spectators, and not if one of its ligands is their like. Any other bond to one counts as another species, and so as another step. Whether such a layer would form, or last at a process's temperature, isn't tested here.", "the_layer_alone_in_rev-vdW-DF2": {"copies_by_their_bonds": {"C to 1 Co (×2); C to 1 Si": 3}}, "known_errors": ["Against 9 binding energies of H, O and small molecules on Ru, Rh and Ir, derived from measurements, the mean absolute error was 0.33 eV (29% of the mean size) in rev-vdW-DF2, 0.49 (43%) in r²SCAN+rVV10, 0.33 (29%) in optB88-vdW and 0.29 (25%) in RPBE. In rev-vdW-DF2, all of them were too strong. RPBE's error is mostly that of NH₃ and two alkanes, which it binds too weakly or not at all. In rev-vdW-DF2, 7 differences between them of over 0.2 eV (0.61 on average) were 25% off, and 100% had the right sign. So rev-vdW-DF2 missed our pass mark (0.2 eV and 25%, with differences under 50% off and 85% right in sign). Trends between faces are barely tested. No measured case had a halogen, a precursor or a large ligand, or was on Mo or a compound.", "That check is of clean faces. Among spectators only two values were checked, water's binding among O on Ru and CO's barrier to burning among O on Rh (with 0.44 of a layer, against the measured 0.5), and the mean absolute error was 0.18 eV (20% of the mean size) in rev-vdW-DF2, 0.33 (37%) in r²SCAN+rVV10, 0.18 (21%) in optB88-vdW and 0.27 (30%) in RPBE. These are too few for a pass.", "A lower arrangement may exist. A fragment that is no step's reactant has seldom had such a start.", "Of 161 random states and tops on covered faces, a search twice as long from another seed found one lower by over 0.1 eV for 29 (18%), by 1.12 eV at most, and only a higher one for 25. It found one for 1 of the 2 that had none.", "In 14 random cases with no spin in the narrower cells, VASP's r²SCAN+rVV10 gave the saddles' heights over their two ends within 0.008 eV of this program's on average (1.0% of their mean size), and 0.04 eV at worst."], "search": "The learned potential PET-MAD relaxed 72 starts, and then 48 changes to the lowest. Some were set aside, as it bonded to a spectator (7 starts); it broke up (5 starts). Another learned potential relaxed the lowest again. DFT relaxed 4 of the proposed structures.", "reaction": "2 HCl(g) + SiH4(g) → SiHCl2* + 2.5 H2(g)", "its_energy_eV": {"covered": {"rev-vdW-DF2": -2.94, "r²SCAN+rVV10": -3.18, "optB88-vdW": -2.93, "RPBE": -1.91, "range": "1.27 eV, 46% of their mean size (0.25 eV without RPBE)", "signs": "agree"}, "clean": {"rev-vdW-DF2": -3.11, "r²SCAN+rVV10": -3.41, "optB88-vdW": -2.99, "RPBE": -2.01}}, "rise_from_the_clean_face_eV": {"rev-vdW-DF2": 0.17, "r²SCAN+rVV10": 0.23, "optB88-vdW": 0.06, "RPBE": 0.1, "range": "0.17 eV, 121% of their mean size (0.17 eV without RPBE)", "signs": "agree"}, "in_rev-vdW-DF2": {"bonded": "Si to 2 Co and 2 Si; H to 1 Co", "bonded_on_the_clean_face": "Si to 2 Co and 3 Si; H to 1 Co; Cl to 1 Co", "bonds_to_the_slab_Å": {"Si2–Co(s)": [2.23, 2.26], "Si2–Si(s)": [2.69, 2.89], "H3–Co(s)": [1.59]}, "own_bonds_Å": {"Cl1–Si2": 2.15, "Si2–H3": 1.74, "Si2–Cl4": 2.14}, "bader_charge_e": -0.2, "bader_charges_e": {"Cl1": -0.72, "Si2": 1.68, "H3": -0.42, "Cl4": -0.74}, "work_function_eV": {"the_layer_alone": 4.06, "with_it": 4.33}, "wavenumbers_cm-1": "46 66 82 145 152 236 269 424 467 535 921 1662", "to_the_nearest_spectators_Å": ["H3–H(l) 2.24", "Cl1–H(l) 2.86", "Cl1–C(l) 3.67"], "structure_Å": "Cl1 0.00 0.00 2.52; Si2 -0.66 -1.63 1.29; H3 -2.35 -1.30 1.51; Cl4 -0.38 -3.17 2.76; Co(s) 0.10 -1.93 -0.81; Si(s) -0.98 0.27 -0.86; Si(s) -1.54 -3.66 -0.24; Co(s) -2.42 -1.42 -0.07; H(l) -4.06 -2.18 2.66; H(l) 1.67 2.00 3.67; C(l) -2.75 1.73 4.24"}, "notes": ["Some of the clean face's values are from a cell of another width."], "run_times": ["a search for a fragment's layers with the learned potential PET-MAD (288 atoms): 15,707 s on 16 vCPUs (AMD EPYC).", "anneals by molecular dynamics, and relaxations with a learned potential, and not DFT (176 atoms): 137 s on one shared H100.", "relaxations with a learned potential, and not DFT, 2 runs (176 to 180 atoms): 2 to 3 s each on one shared H100.", "rev-vdW-DF2 relaxation of a slab in our DFT code, 8 runs (176 to 180 atoms): 222 to 622 s each on 16 vCPUs (AMD EPYC, Intel Xeon).", "rev-vdW-DF2 single point on a slab in our DFT code, with a search for lower electronic states, 5 runs (176 to 180 atoms): 99 to 3,667 s each on 16 vCPUs (AMD EPYC, Intel Xeon).", "a search for a fragment's poses with the learned potential PET-MAD (132 atoms): 675 s on 16 vCPUs (AMD EPYC).", "a search for a fragment's poses among spectators with the learned potential PET-MAD (180 atoms): 1,261 s on 16 vCPUs (Intel Xeon).", "r²SCAN+rVV10 single point on a slab in our DFT code, with a search for lower electronic states, 2 runs (176 to 180 atoms): 217 to 273 s each on 16 vCPUs (AMD EPYC).", "optB88-vdW single point on a slab in our DFT code, with a search for lower electronic states, 2 runs (176 to 180 atoms): 89 to 111 s each on 16 vCPUs (Intel Xeon).", "RPBE single point on a slab in our DFT code, with a search for lower electronic states, 2 runs (176 to 180 atoms): 44 to 51 s each on 16 vCPUs (AMD EPYC).", "rev-vdW-DF2 force constants of an adsorbate by finite differences in our DFT code (180 atoms): 1,148 s on 16 vCPUs (Intel Xeon)."]}